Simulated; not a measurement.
{"material": "amorphous Zn₆₄In₂₂Zr₁₄ oxide", "family": "amorphous oxide semiconductors", "design": {"base": "Zn", "second": "Zr", "second_percent": 14, "third": "In", "third_percent": 22, "fourth": null, "fourth_percent": 0}, "nominal_atomic_percent": {"In": 9.78, "O": 55.56, "Zn": 28.44, "Zr": 6.22}, "method": "One cell of this glass, which learned potentials quenched from the melt and DFT then relaxed. One cell's values scatter about the glass's. Springs kept the hot anions from pairing. So fast a quench leaves more disorder than a real glass has, and the composition may really crystallise or unmix. VASP then calculated the cells in r²SCAN+rVV10 at one k-point, without spin. A cell counts as relaxed if no force is over 0.15 eV/Å. A learned potential proposes how the ions follow a strain or a field, and directions in which it slides are pinned. That can leave one cell's modulus a fifth too high. The moduli are Voigt's averages, an upper bound. Neighbours are counted within 1.32 times the cation's usual distance to its three nearest anions, and their means are over the cations. The mean bond length averages each kind of bond's median. The formation energy is from the elements' crystals and molecules, whose runs had their own cutoff and k-meshes, with no correction. The electrons' responses are plain r²SCAN's. ε∞ is from our DFT code, by perturbation theory on a 3×3×3 mesh, with the cells as VASP had relaxed them. The ions' part of κ is VASP's, with Born charges from a finite field at one k-point. The spectrum is VASP's, of independent electrons on a 3×3×3 mesh, with the empty bands raised by HSE06's shift. Tauc's line is fitted where α is 30,000 to 200,000 per cm, and no gap is given where it ends well below the cells' lowest transitions. The index is at 633 nm, from our DFT code's ε∞, with that spectrum's dispersion.", "check_against_measurements": {"summary": "Against measurements on dense films and bulk glasses of oxides and oxynitrides, this method's mean error, and its root-mean-square error in a change, were: density 1% low and 5% (45 cases); Young's modulus 18% low and 21% (29 cases); index 1% high and 3% (34 cases); dielectric constant κ 3% low and 37% (76 cases); Tauc gap 13% low and 23% (31 cases, and 1 with no value). Over amorphous materials of all sorts, they were 1% high and 2% for 50 bond lengths, and 1% high and 13% for 53 coordination numbers. No formation energy or thermal conductivity was compared. Those cases had ε∞ from VASP's finite field at one k-point, so the index and κ with our DFT code's ε∞ haven't been compared with measurements.", "properties": {"density": {"bar": "met", "least_change_taken_as_resolved": "12%"}, "Young's modulus": {"bar": "missed, with an error in a change of 21% (23% among films), against a bar of 11% and 64% for predicting no change", "least_change_taken_as_resolved": "26%"}, "refractive index": {"bar": "missed, with an error in a change of 4.1% among films, against a bar of 3.5% and 19% for predicting no change", "least_change_taken_as_resolved": "7%"}, "dielectric constant κ": {"bar": "missed, with an error in a change of 37% (45% among films), against a bar of 15% and 90% for predicting no change", "least_change_taken_as_resolved": "57%"}, "mean bond length": {"bar": "missed, with an error in a change of 2.7% among films, against a bar of 2% and 22% for predicting no change", "least_change_taken_as_resolved": "4%"}, "mean coordination number": {"bar": "missed, with an error in a change of 13% (15% among films), against a bar of 10% and 69% for predicting no change", "least_change_taken_as_resolved": "17%"}}}, "atoms_in_the_cell": {"In": 10, "O": 58, "Zn": 29, "Zr": 7}, "density_g_per_cm3": 6.112, "youngs_modulus_gpa": 107.295, "mean_coordination": 4.935, "mean_bond_length_angstrom": 2.064, "formation_energy_ev_per_atom": -2.032, "static_dielectric_constant": 18.439, "refractive_index": 2.157, "bulk_modulus_gpa": 117.18, "shear_modulus_gpa": 39.816, "electronic_dielectric_constant": 4.447, "hse06_gap_between_levels_at_gamma_ev": 2.813, "failures": [], "structure_from_the_learned_potential": {"cubic_cell_side_angstrom": 10.795, "positions_angstrom": {"In": [[5.537, 7.745, 7.023], [9.185, 1.186, 6.221], [7.989, 0.811, 0.984], [2.517, 7.788, 8.777], [7.61, 9.447, 3.387], [1.534, 10.75, 6.103], [1.188, 1.54, 0.53], [7.167, 1.405, 8.782], [10.686, 9.185, 0.979], [0.59, 3.658, 4.89]], "O": [[4.838, 3.547, 3.551], [10.434, 4.982, 3.577], [8.083, 10.749, 7.546], [7.566, 0.514, 4.74], [0.773, 5.535, 0.65], [6.855, 7.777, 8.638], [2.076, 9.734, 7.951], [8.993, 5.274, 9.098], [3.767, 9.127, 1.922], [0.895, 7.953, 2.454], [9.999, 8.618, 8.125], [6.633, 5.749, 10.777], [1.147, 10.716, 2.157], [5.09, 1.349, 8.803], [10.657, 2.367, 2.004], [9.281, 7.81, 0.178], [0.172, 0.989, 7.431], [0.921, 6.267, 8.624], [3.379, 5.81, 9.456], [2.842, 3.143, 8.792], [7.974, 2.429, 10.421], [3.172, 1.228, 6.559], [8.143, 2.708, 7.323], [5.832, 4.567, 7.999], [5.711, 8.837, 3.997], [4.404, 0.937, 3.778], [7.979, 8.442, 5.468], [9.092, 5.88, 6.233], [3.683, 6.779, 4.085], [6.517, 6.182, 2.908], [8.768, 7.405, 3.166], [10.709, 0.063, 10.469], [2.327, 3.397, 0.757], [1.665, 8.386, 10.644], [9.732, 2.366, 4.558], [1.478, 1.544, 4.558], [7.603, 2.54, 2.347], [8.7, 4.764, 1.301], [10.37, 10.338, 5.131], [6.399, 0.291, 2.268], [6.484, 8.235, 1.255], [3.773, 6.109, 1.468], [3.264, 0.763, 0.435], [3.534, 7.086, 7.054], [5.174, 9.761, 6.654], [9.194, 10.379, 2.271], [0.368, 4.013, 6.894], [3.498, 4.12, 6.092], [2.638, 9.44, 4.887], [4.298, 9.048, 9.447], [7.355, 10.405, 10.127], [0.267, 3.088, 9.793], [7.492, 4.153, 4.612], [2.229, 3.853, 3.587], [5.538, 2.326, 5.765], [6.005, 6.199, 5.742], [0.577, 7.389, 5.487], [5.047, 3.543, 0.542]], "Zn": [[2.159, 9.319, 3.049], [0.214, 6.064, 6.824], [1.147, 2.518, 8.003], [9.4, 3.872, 10.468], [6.93, 3.752, 0.844], [9.828, 8.603, 6.108], [8.886, 3.786, 3.126], [4.01, 10.573, 8.064], [4.472, 10.076, 4.844], [4.061, 2.294, 10.269], [4.508, 0.195, 1.926], [4.344, 2.582, 7.459], [0.822, 4.178, 2.08], [4.778, 5.43, 10.68], [9.213, 4.295, 7.426], [3.115, 9.656, 0.097], [7.002, 10.034, 6.128], [10.657, 6.91, 3.677], [8.294, 9.212, 8.824], [2.53, 7.526, 5.401], [2.026, 6.926, 1.211], [4.564, 5.188, 4.714], [6.04, 8.864, 10.284], [6.682, 3.809, 6.399], [0.278, 10.209, 8.711], [7.102, 5.77, 8.883], [3.981, 5.184, 7.662], [3.736, 4.084, 2.02], [10.035, 6.953, 9.39]], "Zr": [[10.617, 0.829, 3.401], [6.345, 1.98, 3.849], [7.913, 6.69, 1.318], [4.942, 7.477, 2.645], [1.675, 4.624, 9.91], [3.404, 2.477, 4.789], [7.749, 6.231, 4.74]]}}, "structure_relaxed_by_dft": {"cubic_cell_side_angstrom": 10.78, "positions_angstrom": {"In": [[5.558, 7.736, 6.967], [9.175, 1.189, 6.217], [7.975, 0.803, 0.977], [2.526, 7.778, 8.758], [7.587, 9.422, 3.373], [1.531, 10.731, 6.097], [1.183, 1.555, 0.538], [7.16, 1.397, 8.769], [10.666, 9.181, 0.982], [0.593, 3.674, 4.892]], "O": [[4.833, 3.539, 3.545], [10.421, 4.99, 3.574], [8.081, 10.733, 7.537], [7.579, 0.512, 4.72], [0.769, 5.548, 0.628], [6.837, 7.76, 8.617], [2.072, 9.72, 7.939], [8.999, 5.267, 9.09], [3.766, 9.114, 1.913], [0.899, 7.959, 2.447], [9.987, 8.601, 8.121], [6.623, 5.761, 10.763], [1.144, 10.72, 2.162], [5.088, 1.336, 8.795], [10.621, 2.376, 2.005], [9.263, 7.814, 0.178], [0.168, 0.983, 7.417], [0.931, 6.267, 8.606], [3.371, 5.801, 9.437], [2.844, 3.139, 8.797], [7.951, 2.431, 10.402], [3.157, 1.238, 6.561], [8.128, 2.7, 7.316], [5.82, 4.54, 7.997], [5.695, 8.807, 4.007], [4.403, 0.938, 3.772], [7.934, 8.394, 5.492], [9.078, 5.829, 6.218], [3.671, 6.765, 4.071], [6.515, 6.163, 2.897], [8.756, 7.409, 3.171], [10.684, 0.081, 10.467], [2.302, 3.404, 0.763], [1.642, 8.38, 10.616], [9.73, 2.377, 4.562], [1.479, 1.536, 4.548], [7.603, 2.518, 2.334], [8.694, 4.761, 1.297], [10.353, 10.316, 5.123], [6.385, 0.295, 2.266], [6.486, 8.236, 1.27], [3.768, 6.108, 1.46], [3.247, 0.769, 0.43], [3.548, 7.085, 7.038], [5.166, 9.751, 6.653], [9.181, 10.356, 2.264], [0.393, 4.007, 6.9], [3.487, 4.106, 6.09], [2.636, 9.433, 4.885], [4.283, 9.02, 9.44], [7.337, 10.386, 10.113], [0.269, 3.073, 9.77], [7.469, 4.124, 4.585], [2.232, 3.847, 3.587], [5.533, 2.306, 5.769], [5.996, 6.158, 5.722], [0.571, 7.385, 5.483], [5.037, 3.542, 0.549]], "Zn": [[2.167, 9.329, 3.046], [0.196, 6.066, 6.823], [1.175, 2.488, 7.986], [9.389, 3.85, 10.454], [6.917, 3.751, 0.854], [9.796, 8.598, 6.103], [8.891, 3.763, 3.109], [4.006, 10.559, 8.062], [4.469, 10.065, 4.839], [4.064, 2.291, 10.251], [4.5, 0.206, 1.909], [4.356, 2.59, 7.458], [0.809, 4.2, 2.072], [4.773, 5.423, 10.657], [9.229, 4.259, 7.441], [3.097, 9.648, 0.093], [6.988, 10.039, 6.117], [10.648, 6.922, 3.671], [8.274, 9.186, 8.811], [2.526, 7.52, 5.392], [2.022, 6.926, 1.207], [4.544, 5.171, 4.704], [6.026, 8.841, 10.27], [6.679, 3.803, 6.387], [0.271, 10.198, 8.711], [7.105, 5.748, 8.869], [3.975, 5.183, 7.645], [3.71, 4.072, 2.019], [10.034, 6.951, 9.393]], "Zr": [[10.582, 0.83, 3.403], [6.337, 1.987, 3.84], [7.914, 6.68, 1.316], [4.933, 7.459, 2.628], [1.659, 4.625, 9.868], [3.393, 2.464, 4.783], [7.744, 6.203, 4.725]]}}, "run_times": ["melt and quench on the learned potential PET-MAD-S 1.6, 6 runs (99 to 104 atoms): 2,158 to 5,871 s each on 16 vCPUs (AMD EPYC, Intel Xeon).", "r²SCAN response to a field in our DFT code, 4 runs (99 to 104 atoms): 26 to 29 s each on one H100."]}